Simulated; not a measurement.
{"formula": "Ag2NiRhF8", "space_group": "P2/m", "property": "relaxed structure and formation energy", "method": {"name": "r²SCAN", "program": "dft", "known_error": "On oxides and halides in our tests, it missed measured formation enthalpies by 0.07 eV per atom and volumes by 1% on average. Its competing phases and elements may have used any of our builds. Put on one zero, their energies agreed within 0.13 meV per atom in nine of ten, but about one magnetic run in fifty ended in another state."}, "notes": ["A learned potential took the relaxation's first steps, and DFT finished it. No distortion of lower symmetry was looked for, except any that an order of spins or orbitals brings, so the crystal may be unstable against one.", "The hull is built from a list of measured and predicted phases of these elements, in the same method. Most of those were relaxed by a learned potential and then loosely by DFT, which in a few left the potential's cell as it was.", "In our tests the cohesive energies of 22 transition metals missed by 0.4 eV per atom on average, and a compound carries its elements' errors in proportion.", "The states at the Fermi level are averaged over about 0.1 eV.", "A label such as F1 counts that element's sites, in the structure's order.", "Our list of phases has no other structure of this formula, so none was compared.", "Without a U, r²SCAN can turn an insulating oxide or halide with moments into a metal.", "r²SCAN can give a metal moments that are too large, or that the real one lacks, and can choose the wrong order."], "caution": "Some of these results are doubtful; see the notes after them.", "values": {"formation_energy_eV_per_atom": -1.687, "energy_above_hull_meV_per_atom": 34, "cohesive_energy_eV_per_atom": 3.59, "band_gap_eV": 0.0, "states_at_fermi_level_per_eV_per_atom": 0.19, "unenhanced_sommerfeld_coefficient_mJ_per_K2_per_mol_of_atoms": 0.44, "density_g_per_cm3": 5.31, "volume_Å3_per_atom": 13.79, "magnetic_order": "ferromagnetic", "kind_of_order_is_decided_in_this_method": false, "net_moment_μB_per_formula_unit": 1.0, "dimensions_of_bonding": 3, "is_polar": false, "nearest_neighbours_Å": {"Ni–F": 1.89, "Rh–F": 1.97, "Ag–F": 2.25}, "neighbours": {"Ag": "6 F (2 at 2.25, 2 at 2.29 and 2 at 2.48 Å) and 1 Ag at 3.01 Å [AgF₆ octahedron, uneven bonds, angles 88 to 96°]", "Ni": "6 F (2 at 1.89 and 4 at 2.04 Å) [NiF₆ octahedron, angles 76 to 104°]", "Rh": "6 F (2 at 1.97 and 4 at 1.98 Å) [RhF₆ octahedron, angles 79 to 101°]", "F1": "1 Ni at 1.89 Å and 2 Ag at 2.25 Å", "F2": "1 Rh at 1.97 Å and 2 Ag at 2.29 Å", "F3": "1 Rh at 1.98 Å, 1 Ni at 2.04 Å (Rh–F–Ni 103°) and 1 Ag at 2.48 Å"}, "shortest_distances_of_other_pairs_Å": {"Ni–Rh": 3.14, "Ag–Ni": 3.85, "Ag–Rh": 3.91}, "lowest_mixture_of_other_formulas": [{"formula": "Ag2RhF6", "space_group": "P4_2/mnm", "share_of_atoms": 0.75, "formation_energy_eV_per_atom": -1.543, "structure_is_from": "OQMD"}, {"formula": "NiF2", "space_group": "P4_2/mnm", "share_of_atoms": 0.25, "formation_energy_eV_per_atom": -2.256, "structure_is_from": "the Materials Project"}], "energy_above_that_mixture_meV_per_atom": 34}, "structure": {"cell": {"a": 5.035, "b": 6.281, "c": 5.238, "beta": 92.74}, "sites": [["Ag", "2i", 0, 0.2392, 0], ["Ni", "1g", 0.5, 0, 0.5], ["Rh", "1h", 0.5, 0.5, 0.5], ["F", "2m", 0.2617, 0, 0.2097], ["F", "2n", 0.25, 0.5, 0.2001], ["F", "4o", 0.306, 0.2557, 0.643]], "relaxed_in": "r²SCAN", "before_relaxation": {"source": "a calculated one from the Alexandria database", "space_group": "P2/m", "cell": {"a": 5.091, "b": 6.483, "c": 5.352, "beta": 93.5}, "sites": [["Ag", "2i", 0, 0.2435, 0], ["Ni", "1g", 0.5, 0, 0.5], ["Rh", "1h", 0.5, 0.5, 0.5], ["F", "2m", 0.2471, 0, 0.2112], ["F", "2n", 0.2423, 0.5, 0.2068], ["F", "4o", 0.312, 0.2603, 0.647]]}}, "notes_on_the_results": {"notes": ["Through its 6 F, Ag shares edges with 2 Ag, and corners with 4 Ni and 4 Rh. Through its 6 F, Ni shares edges with 2 Rh, and corners with 8 Ag. Through its 6 F, Rh shares edges with 2 Ni, and corners with 8 Ag.", "The formation energy is relative to fcc Ag, ferromagnetic fcc Ni, fcc Rh and F₂ molecules.", "The magnetic order is undecided, since the lowest states are too close to rank with confidence.", "Its Fermi level lies about 0.2 eV below a gap of about 1.6 eV, with 1 hole between them for every 12 atoms."]}, "run_times": {"relaxation_and_ground_state": ["The learned potential PET-OMat, first guess at the structure, which DFT may not use (12 atoms): 10 s on 4 vCPUs (AMD EPYC).", "r²SCAN single point, 2 runs (12 atoms): 24 s (60 k-points, spin-polarised) and 28 s (160 k-points, light settings) on 4 vCPUs (Intel Xeon).", "r²SCAN single point, 14 runs (spin-polarised, light settings): from 5 s (12 atoms, 180 k-points) to 21 s (24 atoms, 90 k-points) on 16 vCPUs, summing to 3.2 min.", "r²SCAN relaxation, 4 runs (spin-polarised): from 39 s (12 atoms, 560 k-points, 2 steps) to 87 s (24 atoms, 280 k-points, 5 steps) on 16 vCPUs (Intel Xeon), summing to 4.2 min.", "r²SCAN single point with band energies, 3 runs (12 atoms, 560 k-points, spin-polarised): from 14 s (bands at 20 k-points) to 21 s (bands at 56 k-points) on 16 vCPUs (AMD EPYC), summing to 55 s.", "Together these used 2.3 vCPU-hours."]}}